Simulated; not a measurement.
{"formula": "BaNpS3", "space_group": "Pnma", "property": "Bader charges", "method": {"name": "r²SCAN+rVV10, with Bader's analysis of the density", "program": "our DFT code", "known_error": "In our tests on over 100 crystals, our DFT code's and VASP's mean charges of an element differed by 0.01 e in the median, and by about 0.3 e at most, in perchlorates, where our DFT code's match a calculation with all the electrons."}, "notes": ["A Bader charge is not an oxidation state: in a salt it's usually smaller, and in an alloy it also counts how the atoms share the space.", "Our own script averages the atoms' charges, and gives any maximum of the density on a bond between two like atoms of a non-metal or metalloid to those atoms.", "The values leave out spin–orbit coupling.", "The remaining notes are on the crystal's structure and ground state.", "A partly filled 5f shell has several states in r²SCAN, and a calculation can end in one that is up to 0.1 eV per atom above the lowest, with another gap and another ranking of the magnetic orders.", "The ground state's moments on neptunium are the spins alone, without the orbital moments that spin–orbit coupling brings. The real moments on neptunium, and their order, may be quite different, or they may vanish.", "r²SCAN puts the filled 5f levels of neptunium too high and the empty ones too low, so the real gap may be much wider than r²SCAN's.", "With spin–orbit coupling a gap in r²SCAN+rVV10 is usually too narrow, so it needn't be nearer the real one than the gap without.", "r²SCAN+rVV10 can choose the wrong magnetic order, or give one to a crystal that really has none."], "values": {"mean_charges_e": {"Ba": 1.52, "Np": 2.04, "S": -1.19}, "mean_basin_volumes_Å3": {"Ba": 27.4, "Np": 18.8, "S": 30.7}}, "structure": {"cell": {"a": 7.439, "b": 10.331, "c": 7.202}, "sites": [["Ba", "4c", 0.0594, 0.25, 0.4841], ["Np", "4a", 0, 0, 0], ["S", "4c", 0.4799, 0.25, 0.5866], ["S", "8d", 0.2034, 0.5456, 0.7018]], "relaxed_in": "r²SCAN+rVV10", "starting_structure": "a calculated one from the Alexandria database"}, "ground_state": {"method": "r²SCAN+rVV10", "program": "our DFT code", "energy_above_hull_meV_per_atom": 0, "magnetic_order": "ferromagnetic", "kind_of_order_is_decided_in_this_method": false}, "notes_on_the_results": {"notes": ["The remaining notes are on the crystal's structure and ground state.", "The crystal's relaxation began in space group C2/c with 20 atoms in the primitive cell, and ended within 0.03 Å of the higher symmetry of space group Pnma."]}, "run_times": {"this_property": ["Our DFT code, r²SCAN+rVV10 single point with Bader charges (40 atoms, 45 k-points, spin-polarised): 3.8 min on 16 vCPUs (AMD EPYC)."]}}